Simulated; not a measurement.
{"material": "amorphous Nb₂O₅ on AlGaAs₂", "family": "amorphous insulators on silicon, germanium and other cubic channels", "design": {"channel": "AlGaAs2", "host": "Nb", "guest": null, "share": 0.4, "nitrogen": 0}, "what": "one periodic stack of amorphous Nb₂O₅ and AlGaAs₂(001), with two interfaces", "formula": "Al24Ga24Nb36As40O102", "method": "A stack is periodic, with two abrupt interfaces on AlGaAs₂(001), and has no native oxide, interlayer, hydrogen or fixed charge. Both of the channel's faces end in Al and Ga. The insulator has just enough extra anions to take the electrons of the faces' cut bonds. The channel is an unstrained, ordered cell of eight atoms, and not a random alloy. The insulator was melted and quenched between the faces by the learned potential PET-MAD, with every mass set to 25 u, under restraints that keep the channel whole, its back bonds free of anions, the anions apart and the film unpolarised. Then r²SCAN relaxed it for up to about eight steps at one k-point, with the channel's inner planes held, and lined up the two sides by the potentials at their atoms. The insulator's edges are medians over 6 cells of the glass alone, which PET-MAD quenched and r²SCAN relaxed. They are from PBE0 with 1/ε∞ of exact exchange, in one snapshot of PET-MAD's zero-point and 300 K vibrations. The channel's edges are HSE06's at r²SCAN's lattice, with the valence edge raised as spin–orbit coupling raises r²SCAN's. The code is our DFT code, but for the channel's lattice and spin–orbit shift and the glass's ε∞, which are VASP's.", "check_against_measurements": {"summary": "This method failed its check, against internal photoemission from one group on 12 channels and photoemission from seven groups on silicon. Between channels, a change in the insulator's conduction edge over the channel's valence edge was 0.68 eV off (root mean square), where 0.5 was allowed and predicting no change gives 0.70. A change of insulator was 0.69 eV off for electrons, against 0.64, and 0.87 for holes, against 0.92. Without silica, both were about twice as far off as predicting no change. Against internal photoemission, the conduction edges of insulators other than silica lay 0.5 eV too low on silicon, on average, and 0.5 eV too high on germanium. Barriers for holes were 0.7 eV too high on average, and Al₂O₃'s and HfO₂'s on silicon 0.9 to 2.3 eV too high. Nine of the alloy channels weren't compared, SiGe among them. The channel's gap, which the barrier for electrons subtracts, is unchecked, as are the density, the permittivity and the bonds.", "properties": {}}, "caveats": ["The potential feels no long-range field, and it sets where the ions near the interface end up, and so the interface's dipole. Melting eight pairs again in r²SCAN moved their mean barriers by up to 0.7 eV, and the standard errors leave that out.", "A stack has a gap if r²SCAN gives it over 0.3 eV at its one k-point. The others are averaged in, and the mean is unsound if they are the majority.", "By our own rule, a cell is partly crystallised if its cations' strongest Bragg peak is over half a perfect crystal's. Glassy ones have 0.15 to 0.4 of it, and some lie between.", "The hybrid's gaps of these glasses can miss those of real films by about 2 eV either way. Silica's is 9.9 eV against a measured 8.9 (Afanas'ev and Stesmans, 2000)."], "this_stack": {"electron_barrier_ev": -0.551, "hole_barrier_ev": 4.084, "r2scan_gap_at_one_k_point_ev": 0.188}, "mean_of_all_stacks": {"electron_barrier_ev": -0.38, "hole_barrier_ev": 3.913, "percent_with_a_gap": 60.0}, "partly_crystallised": false, "strongest_bragg_peak_of_the_cations": 0.243, "mean_atom_of_the_channel_faces": {"bonds_to_insulator_anions": 1.938, "bonds_to_insulator_cations": 0.062, "bonds_along_the_face": 0.0, "share_with_under_four_bonds": 0.062}, "largest_force_left_ev_angstrom": 0.437, "quench_ps": 13.8, "structure_from_learned_potential": {"lattice_angstrom": [[11.347, 0.0, 0.0], [0.0, 11.347, 0.0], [0.0, 0.0, 35.187]], "sites_fractional": [["Al", 0.9371, 0.9841, 0.4084], ["Ga", 0.2492, 0.2425, 0.4015], ["Al", 0.9699, 0.482, 0.4101], ["Ga", 0.2639, 0.7663, 0.3963], ["Al", 0.4695, 0.9689, 0.4117], ["Ga", 0.7748, 0.2738, 0.4003], ["Al", 0.5619, 0.5556, 0.4106], ["Ga", 0.7588, 0.7611, 0.3968], ["As", 0.1215, 0.3794, 0.3668], ["As", 0.3769, 0.1128, 0.3654], ["As", 0.1134, 0.8874, 0.3661], ["As", 0.3889, 0.6224, 0.3659], ["As", 0.6231, 0.3872, 0.3663], ["As", 0.8725, 0.1257, 0.3605], ["As", 0.6132, 0.8836, 0.3637], ["As", 0.8855, 0.6223, 0.3624], ["Al", 0.0037, 0.2521, 0.3235], ["Ga", 0.2464, 0.9986, 0.3236], ["Al", 0.0042, 0.752, 0.3236], ["Ga", 0.2521, 0.4997, 0.3253], ["Al", 0.5011, 0.2516, 0.3258], ["Ga", 0.7437, 0.0012, 0.3229], ["Al", 0.5008, 0.7517, 0.323], ["Ga", 0.7526, 0.5018, 0.3238], ["As", 0.1246, 0.125, 0.2822], ["As", 0.3754, 0.375, 0.2822], ["As", 0.1246, 0.625, 0.2822], ["As", 0.3754, 0.875, 0.2822], ["As", 0.6246, 0.125, 0.2822], ["As", 0.8754, 0.375, 0.2822], ["As", 0.6246, 0.625, 0.2822], ["As", 0.8754, 0.875, 0.2822], ["Al", 0.0, 0.0, 0.2419], ["Ga", 0.25, 0.25, 0.2419], ["Al", 0.0, 0.5, 0.2419], ["Ga", 0.25, 0.75, 0.2419], ["Al", 0.5, 0.0, 0.2419], ["Ga", 0.75, 0.25, 0.2419], ["Al", 0.5, 0.5, 0.2419], ["Ga", 0.75, 0.75, 0.2419], ["As", 0.1246, 0.375, 0.2015], ["As", 0.3754, 0.125, 0.2015], ["As", 0.1246, 0.875, 0.2015], ["As", 0.3754, 0.625, 0.2015], ["As", 0.6246, 0.375, 0.2015], ["As", 0.8754, 0.125, 0.2015], ["As", 0.6246, 0.875, 0.2015], ["As", 0.8754, 0.625, 0.2015], ["Al", 0.0, 0.25, 0.1612], ["Ga", 0.25, 0.0, 0.1612], ["Al", 0.0, 0.75, 0.1612], ["Ga", 0.25, 0.5, 0.1612], ["Al", 0.5, 0.25, 0.1612], ["Ga", 0.75, 0.0, 0.1612], ["Al", 0.5, 0.75, 0.1612], ["Ga", 0.75, 0.5, 0.1612], ["As", 0.1246, 0.125, 0.1209], ["As", 0.3754, 0.375, 0.1209], ["As", 0.1246, 0.625, 0.1209], ["As", 0.3754, 0.875, 0.1209], ["As", 0.6246, 0.125, 0.1209], ["As", 0.8754, 0.375, 0.1209], ["As", 0.6246, 0.625, 0.1209], ["As", 0.8754, 0.875, 0.1209], ["Al", 0.0024, 0.998, 0.0797], ["Ga", 0.2475, 0.251, 0.0811], ["Al", 0.9932, 0.5097, 0.0797], ["Ga", 0.243, 0.7519, 0.0794], ["Al", 0.4977, 0.0046, 0.0801], ["Ga", 0.7451, 0.2514, 0.0793], ["Al", 0.5037, 0.4985, 0.0811], ["Ga", 0.7456, 0.7526, 0.0795], ["As", 0.1259, 0.3847, 0.0433], ["As", 0.3689, 0.1275, 0.0407], ["As", 0.1136, 0.8694, 0.0359], ["As", 0.3831, 0.6296, 0.0436], ["As", 0.6112, 0.3695, 0.0373], ["As", 0.8808, 0.13, 0.0411], ["As", 0.6212, 0.8796, 0.04], ["As", 0.862, 0.6278, 0.0372], ["Al", 0.9824, 0.2831, 0.0037], ["Ga", 0.2702, 0.9772, 0.0019], ["Al", 0.9601, 0.7682, 0.9941], ["Ga", 0.2759, 0.488, 0.0068], ["Al", 0.4656, 0.2617, 0.9956], ["Ga", 0.7635, 0.9956, 0.0037], ["Al", 0.4756, 0.7711, 0.0002], ["Ga", 0.7567, 0.4722, 0.9985], ["O", 0.4292, 0.9263, 0.8413], ["Nb", 0.2609, 0.8467, 0.4796], ["O", 0.7114, 0.0854, 0.5185], ["Nb", 0.201, 0.3, 0.6492], ["O", 0.0442, 0.3308, 0.7536], ["Nb", 0.4308, 0.748, 0.8429], ["O", 0.282, 0.5098, 0.4686], ["Nb", 0.9444, 0.9686, 0.5674], ["O", 0.7099, 0.8992, 0.735], ["O", 0.2274, 0.0465, 0.9557], ["O", 0.0949, 0.1305, 0.8941], ["Nb", 0.7761, 0.0327, 0.7094], ["O", 0.3627, 0.4462, 0.726], ["O", 0.2481, 0.2361, 0.7083], ["Nb", 0.1827, 0.3343, 0.5403], ["O", 0.0316, 0.8293, 0.6701], ["Nb", 0.5885, 0.105, 0.9161], ["O", 0.5654, 0.019, 0.7849], ["O", 0.543, 0.6863, 0.9646], ["Nb", 0.0818, 0.7546, 0.7126], ["O", 0.2606, 0.5603, 0.9584], ["O", 0.5228, 0.0317, 0.4537], ["O", 0.5352, 0.2837, 0.4882], ["O", 0.1861, 0.1847, 0.4465], ["Nb", 0.6525, 0.0687, 0.5723], ["O", 0.3529, 0.9056, 0.5218], ["O", 0.0105, 0.0359, 0.5247], ["Nb", 0.6156, 0.1421, 0.4789], ["Nb", 0.4485, 0.4485, 0.6826], ["O", 0.5465, 0.7083, 0.8801], ["O", 0.2882, 0.462, 0.8711], ["O", 0.078, 0.6824, 0.8698], ["Nb", 0.3574, 0.0474, 0.552], ["O", 0.0576, 0.8573, 0.7501], ["O", 0.5959, 0.3984, 0.698], ["O", 0.248, 0.7291, 0.7048], ["O", 0.8172, 0.2841, 0.776], ["O", 0.1639, 0.0667, 0.7599], ["O", 0.5369, 0.1816, 0.9614], ["O", 0.3624, 0.366, 0.9782], ["Nb", 0.6076, 0.6219, 0.9222], ["O", 0.8364, 0.3374, 0.8487], ["Nb", 0.9741, 0.4941, 0.7457], ["O", 0.5009, 0.1097, 0.5385], ["O", 0.3657, 0.0416, 0.6041], ["O", 0.1076, 0.4505, 0.9194], ["O", 0.2736, 0.7728, 0.8108], ["O", 0.9032, 0.9127, 0.8971], ["Nb", 0.4063, 0.7557, 0.6892], ["Nb", 0.4144, 0.3904, 0.4706], ["O", 0.6525, 0.4807, 0.8672], ["O", 0.8923, 0.034, 0.7505], ["O", 0.8975, 0.8283, 0.5585], ["O", 0.5148, 0.5065, 0.4553], ["Nb", 0.069, 0.274, 0.9162], ["O", 0.5847, 0.1559, 0.6127], ["O", 0.9575, 0.6462, 0.7225], ["O", 0.7134, 0.189, 0.4417], ["Nb", 0.0641, 0.0037, 0.6581], ["O", 0.8356, 0.4334, 0.7181], ["O", 0.371, 0.3448, 0.65], ["O", 0.6222, 0.4172, 0.7774], ["O", 0.5877, 0.9392, 0.592], ["O", 0.1959, 0.9905, 0.6893], ["O", 0.3146, 0.7318, 0.8785], ["O", 0.1612, 0.9655, 0.4741], ["Nb", 0.5579, 0.8753, 0.7568], ["O", 0.6489, 0.957, 0.896], ["O", 0.0618, 0.2663, 0.5102], ["O", 0.0299, 0.5494, 0.4508], ["O", 0.214, 0.9313, 0.8837], ["Nb", 0.0233, 0.5922, 0.9115], ["O", 0.9046, 0.0313, 0.675], ["O", 0.3065, 0.1516, 0.8467], ["O", 0.9064, 0.3011, 0.9151], ["Nb", 0.5499, 0.4558, 0.8247], ["O", 0.5518, 0.7825, 0.7979], ["O", 0.1311, 0.4883, 0.5279], ["O", 0.8533, 0.8672, 0.4203], ["O", 0.2053, 0.7197, 0.4439], ["O", 0.3824, 0.1293, 0.7699], ["Nb", 0.7791, 0.8908, 0.924], ["O", 0.7049, 0.4858, 0.9438], ["Nb", 0.3144, 0.073, 0.7265], ["Nb", 0.263, 0.319, 0.845], ["Nb", 0.4577, 0.0759, 0.8235], ["Nb", 0.077, 0.1225, 0.4803], ["O", 0.7098, 0.184, 0.7179], ["Nb", 0.3201, 0.4479, 0.9257], ["Nb", 0.5088, 0.0292, 0.6432], ["O", 0.9842, 0.1463, 0.8119], ["O", 0.8142, 0.0595, 0.5872], ["O", 0.0609, 0.9069, 0.8228], ["O", 0.361, 0.8705, 0.4307], ["O", 0.4706, 0.4981, 0.9193], ["O", 0.0683, 0.9661, 0.6067], ["O", 0.4475, 0.3374, 0.8339], ["O", 0.8805, 0.3811, 0.9889], ["O", 0.238, 0.1477, 0.5382], ["O", 0.5611, 0.1375, 0.8569], ["Nb", 0.9433, 0.3078, 0.812], ["O", 0.1428, 0.5277, 0.7426], ["O", 0.0938, 0.3291, 0.8464], ["Nb", 0.2079, 0.3699, 0.741], ["O", 0.4328, 0.605, 0.6643], ["O", 0.9383, 0.4903, 0.7955], ["O", 0.6753, 0.2546, 0.9066], ["O", 0.0723, 0.2351, 0.9665], ["O", 0.4239, 0.1002, 0.6826], ["O", 0.3308, 0.3577, 0.5206], ["Nb", 0.2583, 0.0734, 0.9062], ["Nb", 0.7155, 0.3407, 0.7377], ["O", 0.649, 0.0043, 0.6709], ["O", 0.2557, 0.3444, 0.7903], ["O", 0.0987, 0.1695, 0.6502], ["O", 0.5276, 0.7332, 0.7223], ["O", 0.1835, 0.7337, 0.5118], ["O", 0.6577, 0.664, 0.4208], ["O", 0.2602, 0.2762, 0.9086], ["O", 0.3719, 0.3232, 0.4267], ["O", 0.378, 0.8731, 0.9864], ["O", 0.8573, 0.875, 0.9787], ["O", 0.0072, 0.685, 0.9548], ["O", 0.4551, 0.5851, 0.8211], ["O", 0.7179, 0.0375, 0.9546], ["O", 0.8776, 0.3718, 0.4221], ["Nb", 0.0295, 0.0118, 0.7815], ["O", 0.741, 0.7238, 0.9229], ["Nb", 0.7689, 0.3834, 0.8998], ["O", 0.9626, 0.0821, 0.4468], ["Nb", 0.1724, 0.8079, 0.8497], ["O", 0.4258, 0.0632, 0.9109], ["O", 0.4017, 0.9184, 0.7322], ["O", 0.1341, 0.4108, 0.6772], ["Nb", 0.1521, 0.5898, 0.4827], ["O", 0.4407, 0.8685, 0.6538], ["O", 0.181, 0.332, 0.5953], ["O", 0.8851, 0.5327, 0.8973]]}, "structure_after_r2scan": {"lattice_angstrom": [[11.347, 0.0, 0.0], [0.0, 11.347, 0.0], [0.0, 0.0, 35.187]], "sites_fractional": [["Al", 0.9448, 0.9764, 0.4067], ["Ga", 0.2549, 0.2389, 0.3986], ["Al", 0.9704, 0.482, 0.4081], ["Ga", 0.2675, 0.7645, 0.3938], ["Al", 0.474, 0.9683, 0.4089], ["Ga", 0.7786, 0.2721, 0.398], ["Al", 0.558, 0.5566, 0.4081], ["Ga", 0.76, 0.7577, 0.3967], ["As", 0.1247, 0.3784, 0.3667], ["As", 0.3793, 0.1093, 0.363], ["As", 0.1156, 0.8845, 0.3657], ["As", 0.3897, 0.6215, 0.3638], ["As", 0.6236, 0.3848, 0.3662], ["As", 0.8769, 0.1228, 0.3603], ["As", 0.6183, 0.8824, 0.3631], ["As", 0.8847, 0.6209, 0.3616], ["Al", 0.0048, 0.2522, 0.3233], ["Ga", 0.2459, 0.9973, 0.3224], ["Al", 0.0034, 0.7507, 0.3231], ["Ga", 0.2518, 0.4993, 0.3243], ["Al", 0.5024, 0.2516, 0.325], ["Ga", 0.7458, 0.002, 0.3223], ["Al", 0.5025, 0.7531, 0.3223], ["Ga", 0.7515, 0.5004, 0.3233], ["As", 0.1246, 0.125, 0.2822], ["As", 0.3754, 0.375, 0.2822], ["As", 0.1246, 0.625, 0.2822], ["As", 0.3754, 0.875, 0.2822], ["As", 0.6246, 0.125, 0.2822], ["As", 0.8754, 0.375, 0.2822], ["As", 0.6246, 0.625, 0.2822], ["As", 0.8754, 0.875, 0.2822], ["Al", 0.0, 0.0, 0.2419], ["Ga", 0.25, 0.25, 0.2419], ["Al", 0.0, 0.5, 0.2419], ["Ga", 0.25, 0.75, 0.2419], ["Al", 0.5, 0.0, 0.2419], ["Ga", 0.75, 0.25, 0.2419], ["Al", 0.5, 0.5, 0.2419], ["Ga", 0.75, 0.75, 0.2419], ["As", 0.1246, 0.375, 0.2015], ["As", 0.3754, 0.125, 0.2015], ["As", 0.1246, 0.875, 0.2015], ["As", 0.3754, 0.625, 0.2015], ["As", 0.6246, 0.375, 0.2015], ["As", 0.8754, 0.125, 0.2015], ["As", 0.6246, 0.875, 0.2015], ["As", 0.8754, 0.625, 0.2015], ["Al", 0.0, 0.25, 0.1612], ["Ga", 0.25, 0.0, 0.1612], ["Al", 0.0, 0.75, 0.1612], ["Ga", 0.25, 0.5, 0.1612], ["Al", 0.5, 0.25, 0.1612], ["Ga", 0.75, 0.0, 0.1612], ["Al", 0.5, 0.75, 0.1612], ["Ga", 0.75, 0.5, 0.1612], ["As", 0.1246, 0.125, 0.1209], ["As", 0.3754, 0.375, 0.1209], ["As", 0.1246, 0.625, 0.1209], ["As", 0.3754, 0.875, 0.1209], ["As", 0.6246, 0.125, 0.1209], ["As", 0.8754, 0.375, 0.1209], ["As", 0.6246, 0.625, 0.1209], ["As", 0.8754, 0.875, 0.1209], ["Al", 0.0042, 0.9959, 0.0793], ["Ga", 0.2508, 0.2476, 0.0806], ["Al", 0.0017, 0.5042, 0.0808], ["Ga", 0.2442, 0.7503, 0.0795], ["Al", 0.4995, 0.0025, 0.0793], ["Ga", 0.7481, 0.2464, 0.0807], ["Al", 0.5031, 0.498, 0.0814], ["Ga", 0.7463, 0.7527, 0.0812], ["As", 0.1283, 0.3792, 0.041], ["As", 0.3711, 0.1244, 0.0381], ["As", 0.116, 0.866, 0.0344], ["As", 0.3828, 0.6276, 0.0424], ["As", 0.6124, 0.3641, 0.0386], ["As", 0.8796, 0.1262, 0.0404], ["As", 0.6231, 0.8736, 0.039], ["As", 0.8738, 0.6317, 0.0404], ["Al", 0.9795, 0.2782, 0.0032], ["Ga", 0.2746, 0.9691, 0.9999], ["Al", 0.9651, 0.7615, 0.9925], ["Ga", 0.2788, 0.485, 0.0052], ["Al", 0.4746, 0.2572, 0.994], ["Ga", 0.7659, 0.9883, 0.003], ["Al", 0.4788, 0.765, 0.999], ["Ga", 0.7758, 0.467, 0.0119], ["O", 0.4414, 0.9143, 0.8364], ["Nb", 0.2813, 0.8343, 0.4781], ["O", 0.7213, 0.0748, 0.5147], ["Nb", 0.2101, 0.2725, 0.6416], ["O", 0.0592, 0.3263, 0.7451], ["Nb", 0.4419, 0.7341, 0.8385], ["O", 0.263, 0.4793, 0.4606], ["Nb", 0.9744, 0.9307, 0.5619], ["O", 0.7206, 0.8864, 0.7313], ["O", 0.2287, 0.0279, 0.9516], ["O", 0.1018, 0.1298, 0.889], ["Nb", 0.7895, 0.0005, 0.698], ["O", 0.3743, 0.4396, 0.7117], ["O", 0.2655, 0.223, 0.7025], ["Nb", 0.1886, 0.3342, 0.5355], ["O", 0.0701, 0.7975, 0.6692], ["Nb", 0.5989, 0.0981, 0.9148], ["O", 0.5798, 0.0088, 0.7821], ["O", 0.5435, 0.6732, 0.9643], ["Nb", 0.1175, 0.7135, 0.7113], ["O", 0.2569, 0.5476, 0.9549], ["O", 0.5251, 0.0352, 0.4508], ["O", 0.5468, 0.2866, 0.4831], ["O", 0.2004, 0.1709, 0.4439], ["Nb", 0.6698, 0.0404, 0.5664], ["O", 0.3756, 0.9046, 0.518], ["O", 0.025, 0.0362, 0.5264], ["Nb", 0.6222, 0.1406, 0.4761], ["Nb", 0.4682, 0.4159, 0.6706], ["O", 0.5596, 0.6873, 0.8742], ["O", 0.3026, 0.4287, 0.8663], ["O", 0.0933, 0.6764, 0.8715], ["Nb", 0.3792, 0.0422, 0.549], ["O", 0.1152, 0.821, 0.7472], ["O", 0.607, 0.3524, 0.6874], ["O", 0.2847, 0.7003, 0.6943], ["O", 0.8287, 0.2657, 0.7675], ["O", 0.1841, 0.0442, 0.7536], ["O", 0.5453, 0.1836, 0.9577], ["O", 0.3724, 0.3644, 0.9765], ["Nb", 0.607, 0.6143, 0.9206], ["O", 0.8652, 0.3082, 0.8426], ["Nb", 0.9747, 0.4854, 0.7382], ["O", 0.5158, 0.1166, 0.5358], ["O", 0.379, 0.045, 0.6034], ["O", 0.1184, 0.4363, 0.9128], ["O", 0.2847, 0.7532, 0.8087], ["O", 0.9054, 0.8988, 0.8953], ["Nb", 0.4384, 0.718, 0.6774], ["Nb", 0.4183, 0.3848, 0.4664], ["O", 0.6743, 0.4426, 0.8499], ["O", 0.926, 0.9821, 0.741], ["O", 0.9683, 0.7946, 0.541], ["O", 0.5006, 0.5151, 0.4529], ["Nb", 0.0761, 0.2619, 0.9171], ["O", 0.6148, 0.1275, 0.6095], ["O", 0.9613, 0.6419, 0.7218], ["O", 0.7233, 0.1815, 0.4396], ["Nb", 0.09, 0.9678, 0.6539], ["O", 0.8431, 0.418, 0.7094], ["O", 0.3815, 0.3153, 0.6396], ["O", 0.6307, 0.4011, 0.7637], ["O", 0.5701, 0.9247, 0.5793], ["O", 0.226, 0.976, 0.6826], ["O", 0.331, 0.73, 0.8765], ["O", 0.1725, 0.9477, 0.4752], ["Nb", 0.57, 0.8671, 0.754], ["O", 0.6521, 0.9471, 0.895], ["O", 0.0769, 0.258, 0.5055], ["O", 0.0254, 0.5554, 0.4489], ["O", 0.2253, 0.9339, 0.8753], ["Nb", 0.0308, 0.5809, 0.9103], ["O", 0.9266, 0.9951, 0.6666], ["O", 0.3161, 0.1483, 0.8427], ["O", 0.9174, 0.3015, 0.9112], ["Nb", 0.5616, 0.4392, 0.8119], ["O", 0.5621, 0.7696, 0.794], ["O", 0.1356, 0.4853, 0.5254], ["O", 0.8565, 0.8636, 0.4194], ["O", 0.2137, 0.7114, 0.4414], ["O", 0.3974, 0.1257, 0.7665], ["Nb", 0.7828, 0.8811, 0.9232], ["O", 0.6995, 0.4736, 0.9275], ["Nb", 0.3315, 0.0589, 0.724], ["Nb", 0.2808, 0.3099, 0.8319], ["Nb", 0.4687, 0.0665, 0.8203], ["Nb", 0.096, 0.1074, 0.4784], ["O", 0.7412, 0.1547, 0.7087], ["Nb", 0.3232, 0.4323, 0.9245], ["Nb", 0.5147, 0.0143, 0.6369], ["O", 0.9996, 0.1242, 0.8008], ["O", 0.8202, 0.9802, 0.58], ["O", 0.0694, 0.8794, 0.8174], ["O", 0.3694, 0.8646, 0.4279], ["O", 0.4676, 0.4939, 0.9144], ["O", 0.0952, 0.9288, 0.6027], ["O", 0.4635, 0.3162, 0.8203], ["O", 0.8802, 0.3803, 0.9869], ["O", 0.2587, 0.1345, 0.5329], ["O", 0.5702, 0.1259, 0.8539], ["Nb", 0.963, 0.2865, 0.8038], ["O", 0.1472, 0.5296, 0.7296], ["O", 0.1128, 0.3186, 0.8302], ["Nb", 0.2185, 0.3649, 0.7286], ["O", 0.4793, 0.5731, 0.6517], ["O", 0.9409, 0.4738, 0.7876], ["O", 0.6931, 0.2393, 0.9009], ["O", 0.0664, 0.2177, 0.9666], ["O", 0.4511, 0.083, 0.6795], ["O", 0.3389, 0.3544, 0.5169], ["Nb", 0.2672, 0.0702, 0.9043], ["Nb", 0.731, 0.3145, 0.729], ["O", 0.673, 0.9715, 0.6622], ["O", 0.2757, 0.3504, 0.7775], ["O", 0.1151, 0.1399, 0.6437], ["O", 0.5403, 0.7242, 0.7162], ["O", 0.2214, 0.7147, 0.5098], ["O", 0.6571, 0.6604, 0.4198], ["O", 0.2667, 0.2581, 0.9138], ["O", 0.3845, 0.3145, 0.4223], ["O", 0.3843, 0.8684, 0.9833], ["O", 0.8601, 0.8675, 0.9773], ["O", 0.0072, 0.6705, 0.9539], ["O", 0.4671, 0.5706, 0.8148], ["O", 0.7213, 0.0312, 0.9531], ["O", 0.8791, 0.3713, 0.4203], ["Nb", 0.0477, 0.9827, 0.7746], ["O", 0.7403, 0.716, 0.9223], ["Nb", 0.778, 0.373, 0.8913], ["O", 0.9787, 0.0688, 0.4461], ["Nb", 0.1853, 0.7984, 0.8479], ["O", 0.4331, 0.0593, 0.9078], ["O", 0.4169, 0.9161, 0.7331], ["O", 0.1453, 0.3862, 0.6702], ["Nb", 0.1569, 0.5833, 0.4778], ["O", 0.4632, 0.8488, 0.6473], ["O", 0.1829, 0.3169, 0.5902], ["O", 0.8966, 0.5246, 0.8912]]}, "definitions": "The barrier for holes is the channel's valence edge less the insulator's, and that for electrons is the insulator's conduction edge less the channel's. By our own rule, the glass's valence edge passes over one filled level for every 20 anions, which in oxides usually puts it 0.2 to 0.7 eV under the highest, and with nitrogen can put it further. Its conduction edge passes over up to as many empty levels that are spread over fewer than ten atoms.", "run_times": ["r²SCAN and HSE06 on the channel's crystal in our DFT code (8 atoms): 41 s on 16 vCPUs (AMD EPYC).", "melt, quench and vibrations of the glass with PET-MAD, 6 runs (98 atoms): 1,696 to 1,790 s each on 4 vCPUs (Intel Xeon).", "r²SCAN relaxation of the glass in our DFT code, 6 runs (98 atoms): 217 to 749 s each on 16 vCPUs (AMD EPYC, Intel Xeon).", "levels of the glass in our DFT code, once with HSE06 and twice with dielectric-dependent PBE0, 6 runs (98 atoms): 242 to 459 s each on 16 vCPUs (AMD EPYC).", "melt and quench of the insulator on the channel with PET-MAD, 10 runs (226 atoms): 502 to 2,036 s each on 16 vCPUs (AMD EPYC, Intel Xeon).", "r²SCAN relaxation of the stack in our DFT code, 10 runs (226 atoms): 325 to 538 s each on 16 vCPUs (AMD EPYC, Intel Xeon)."]}